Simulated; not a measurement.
{"formula": "SrCaNp2O8", "space_group": "C2/m", "property": "Mössbauer parameters", "of": {"nucleus": "237Np"}, "method": {"name": "r²SCAN", "program": "dft", "known_error": "In our tests its isomer shifts missed 6 measured ones by 6 mm/s on average, of a range of 92."}, "notes": ["The parameters are for atoms at rest. They are calculated with harder PAW data than usual. Velocities are for the γ ray of 59.54 keV. They are calculated without the U, on the structure and in the magnetic order that r²SCAN+U gave. The coupling is eQVzz, for the ground level's tabulated quadrupole moment Q of +3886 mb (Stone, IAEA, INDC(NDS)-0833, 2021).", "The isomer shift is against NpAl₂, from the density at the nucleus by a straight line that is fitted to the measured shifts of 6 sites. So few sites, of which only one is in a metal, make the known error itself unsure. The one of Np(VI) was missed by 16 mm/s when it was left out of the fit. We haven't compared this nucleus's calculated couplings with measured ones.", "Spin–orbit coupling is left out, which can move the gradients at and beside Np. In our tests it moved some heavy elements' by next to nothing, and Bi's in Bi₂Se₃ by over half.", "The gradients are those of the magnetic state, whose order, uneven filling of the orbitals or slight distortion can give a site a gradient or an asymmetry that the structure's symmetry forbids.", "The remaining notes are on the crystal's structure and ground state.", "The ground state's moments on neptunium are the spins alone, without the orbital moments that spin–orbit coupling brings. The real moments on neptunium, and their order, may be quite different, or they may vanish.", "With spin–orbit coupling a gap in r²SCAN+U is usually too narrow, so it needn't be nearer the real one than the gap without.", "r²SCAN+U can choose the wrong magnetic order, or give one to a crystal that really has none."], "caution": "The crystal's structure or ground state is in some doubt; see the notes after the results.", "values": {"sites": {"Np": {"isomer_shift_mm_per_s": -51, "quadrupole_coupling_mm_per_s": null}}}, "structure": {"cell": {"a": 6.404, "b": 4.185, "c": 12.056, "beta": 99.01}, "sites": [["Sr", "2a", 0, 0, 0], ["Ca", "2d", 0, 0.5, 0.5], ["Np", "4i", 0.251, 0, 0.7424], ["O", "4i", 0.058, 0, 0.2169], ["O", "4i", 0.1828, 0, 0.5796], ["O", "4i", 0.3215, 0, 0.9062], ["O", "4i", 0.4384, 0, 0.2993]], "relaxed_in": "r²SCAN+U (U = 1 eV on Np)", "starting_structure": "a calculated one, made by putting other elements into a structure from the Materials Project or the Crystallography Open Database and relaxing it with the learned potential PET-OMat"}, "ground_state": {"method": "r²SCAN+U", "program": "dft", "energy_above_hull_meV_per_atom": 48, "magnetic_order": "antiferromagnetic", "kind_of_order_is_decided_in_this_method": false}, "notes_on_the_results": {"notes": ["At Np the calculation gives a quadrupole coupling eQVzz of −88.65 mm/s, from Vzz = −45.3 at 78° to its shortest bond (to O) and η = 0.34, with Vzz in 10²¹ V/m².", "No quadrupole coupling is given as a value, since the f shell may be partly filled, and this calculation can't be relied on for which of its orbitals are filled.", "No hyperfine field is given, since at Np it usually comes mostly from the 5f electrons' orbital moment, which needs spin–orbit coupling.", "The remaining notes are on the crystal's structure and ground state.", "The crystal's relaxation began in space group R-3m with 12 atoms in the primitive cell, and didn't keep that symmetry.", "The magnetic order is undecided, since the lowest states are too close to rank with confidence.", "The electrons with a U may settle in several states, and this is the lowest that a search found in this cell. An order of f orbitals can distort a crystal far more here than it really does."]}, "run_times": {"this_property": ["r²SCAN single point (12 atoms, 64 k-points, spin-polarised): 33 s on 4 vCPUs (AMD EPYC).", "r²SCAN single point (12 atoms, 300 k-points, spin-polarised): 33 s on 16 vCPUs (AMD EPYC).", "r²SCAN single point with electric field gradients (12 atoms, 300 k-points, spin-polarised, 800 eV cutoff): 2.6 min on 16 vCPUs (Intel Xeon).", "Together these used 53 vCPU-minutes."]}}